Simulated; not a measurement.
{"formula": "Ca6Pd5Au", "space_group": "Immm", "property": "electric field gradients and quadrupole couplings", "method": {"name": "r²SCAN", "program": "dft", "known_error": "In our tests on 74 crystals, 83 quadrupole couplings of various elements lay typically 10% from the measured ones, and within 25% four times in five, though small ones can be far off."}, "notes": ["Spin–orbit coupling is left out, which can move the gradients at and beside Au. In our tests it moved some heavy elements' by next to nothing, and Bi's in Bi₂Se₃ by over half."], "caution": "Some of these results are doubtful; see the notes after them.", "values": {"sites": null}, "structure": {"cell": {"a": 4.968, "b": 7.077, "c": 14.9}, "sites": [["Ca", "4g", 0, 0.2459, 0], ["Ca", "8l", 0, 0.252, 0.3313], ["Pd", "2b", 0, 0.5, 0.5], ["Pd", "4i", 0, 0, 0.1662], ["Pd", "4j", 0.5, 0, 0.3334], ["Au", "2c", 0.5, 0.5, 0]], "relaxed_in": "r²SCAN", "starting_structure": "a calculated one from the Alexandria database"}, "ground_state": {"method": "r²SCAN", "program": "dft", "energy_above_hull_meV_per_atom": 14, "magnetic_order": "none"}, "notes_on_the_results": {"notes": ["The gradients are for atoms at rest. Vzz is the tensor's principal value of largest size, in 10²¹ V/m², and η its asymmetry. C_Q is the size of eQVzz/h, for ¹⁹⁷Au, which has spin 3/2 and Q = +547 mb (Stone, IAEA, INDC(NDS)-0833, 2021). A site's number counts its element's sites in the structure's order. None is given as a value, since a gradient at Au didn't settle.", "The gradient at Au didn't settle, since its Vzz of about +2.81 changes by 1.52 on a coarser mesh of k-points.", "Vzz at other sites: Ca1 +0.37, Ca2 +0.28, Pd1 +1.91, Pd2 −0.19, Pd3 −0.51 (with η = 0.91, so of unsure sign). Vzz at Pd is unsure, since it changes much with the k-points.", "At another element's site that isn't called unsure, a coarser mesh of k-points may change the gradient by up to a quarter, or by 0.04 × 10²¹ V/m² where it is small."]}, "run_times": {"this_property": ["r²SCAN single point with electric field gradients (12 atoms, 960 k-points, 800 eV cutoff): 65 s on 16 vCPUs (AMD EPYC).", "r²SCAN single point with electric field gradients (12 atoms, 320 k-points, 800 eV cutoff): 84 s on 4 vCPUs (AMD EPYC).", "Together these used 23 vCPU-minutes."]}}